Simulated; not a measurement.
{"formula": "AcCdSbO", "space_group": "P4/nmm", "property": "Mössbauer parameters", "of": {"nucleus": "121Sb"}, "method": {"name": "r²SCAN", "program": "dft", "known_error": "In our tests its isomer shifts missed 16 measured ones by 0.5 mm/s on average, and its quadrupole couplings missed 83 measured ones of various elements, three of them Sb's, by 10% in the median."}, "notes": ["The parameters are for atoms at rest. Velocities are for the γ ray of 37.13 keV. The coupling is eQVzz, for the ground level's tabulated quadrupole moment Q of −543 mb (Stone, IAEA, INDC(NDS)-0833, 2021).", "The isomer shift is against InSb, from the density at the nucleus by a straight line that is fitted to the measured shifts of 16 sites. In our tests that line put InSb itself at +0.47 mm/s, and not at zero. How well it ranks similar crystals hasn't been tested.", "Spin–orbit coupling is left out, which can move the gradients at and beside Sb. In our tests it moved some heavy elements' by next to nothing, and Bi's in Bi₂Se₃ by over half.", "The remaining notes are on the crystal's structure and ground state.", "With spin–orbit coupling a gap in r²SCAN is usually too narrow, so it needn't be nearer the real one than the gap without."], "caution": "The crystal's structure or ground state is in some doubt; see the notes after the results.", "values": {"sites": {"Sb": {"isomer_shift_mm_per_s": 0.46, "quadrupole_coupling_mm_per_s": -3.45, "Vzz_1e21_V_per_m2": 7.86, "asymmetry": 0, "Vzz_axis": "along c"}}}, "structure": {"origin_choice": 2, "cell": {"a": 4.443, "c": 9.967}, "sites": [["Ac", "2c", 0.25, 0.25, 0.3816], ["Cd", "2a", 0.75, 0.25, 0], ["Sb", "2c", 0.25, 0.25, 0.8108], ["O", "2b", 0.75, 0.25, 0.5]], "relaxed_in": "r²SCAN", "starting_structure": "a calculated one from the Alexandria database"}, "ground_state": {"method": "r²SCAN", "program": "dft", "energy_above_hull_meV_per_atom": 0, "magnetic_order": "none"}, "notes_on_the_results": {"notes": ["By Löwdin's projections, Sb's valence shell holds 1.67 s and 4.30 p electrons, of which the p orbital along the axis of Vzz holds 1.41 electrons, and the two across it 1.45 each on average. These counts move charge from anions to cations, so they compare only between sites with like neighbours, and to about 0.03 electron. In our tests an imbalance of under 0.2 electron followed the gradient poorly. In a few test crystals an s electron was worth about −19 mm/s of shift, and a p electron +1.", "The remaining notes are on the crystal's structure and ground state.", "Without spin–orbit coupling, a narrow gap in r²SCAN of a compound of Sb, Te, Hg or Tl can be too wide as well as too narrow."]}, "run_times": {"this_property": ["r²SCAN single point with electric field gradients (8 atoms, 196 k-points): 17 s on 4 vCPUs (Intel Xeon).", "r²SCAN single point (8 atoms, 196 k-points): 23 s on 4 vCPUs (Intel Xeon).", "Together these used 2.7 vCPU-minutes."]}}